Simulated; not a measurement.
{"material": "amorphous SiO₂/largely crystalline HfO₂ with an oxide layer of Be, at 3.6×10¹⁴ cations/cm²", "family": "thinner and thicker dipole layers between amorphous silica and largely crystalline hafnia", "design": {"dopant": "Be", "codopant": null, "share": 50, "cations": 4}, "added_cations_1e14_per_cm2": {"Be": 3.63}, "method": "Learned potentials made this structure. NEP89 quenched the two films, and PET-MAD relaxed them, and then, with every mass set to 25 u, melted the middle of the stack at 5000 K, held it at 3200 K for 4.5 ps, cooled it to 1400 K in 9 ps and then to 100 K, and relaxed it. r²SCAN at 500 eV (PAW, Γ point, dipole correction) then relaxed it for up to 12 steps, towards 0.12 eV/Å. Atoms tagged 0 stayed where the potentials put them, and those tagged 2 moved as one body. The undoped stacks' and crystalline oxides' values were calculated beforehand in the DFT code, with the same PAW files. A threshold shift is the vacuum step of a blank, which is the same stack with a layer of HfO₂, less this stack's. The blank's layer has as many cations as this one. What HSE06 adds to the blank is taken from a blank with eight. No cell was tested for whether bonds still join the silica to the hafnia.", "check_against_measurements": "At this dose the method failed its check. With La, Al and Y, mean shifts from the blank were 0.165 V off, where predicting no shift gives 0.166, though the three came out in the measured order. From the stack with no layer, which wasn't the check's zero, they were 0.05 V off. The measured values were interpolated or scaled from other doses, and the other elements and quantities are unchecked at this one. No measured shift was compared for Be.", "limits": "There is no silicon channel, gate metal or fixed charge, and the layer was put at the interface by hand. The potentials have no explicit long-range electrostatics. PET-MAD's energies favour large dipoles more than r²SCAN's do, so it probably exaggerates differences between layers. The slab's free faces can set its gap. The melt's height is fixed by an assumed volume for each oxide, which the added thickness mostly repeats.", "note": "This is one small glass. Its step scatters from glass to glass by 0.6 to 1.2 V, depending on the layer, so only the mean of many is a prediction. A state's shares are as the DFT code divides it among the atoms, and another division would give other shares.", "zero_of_the_shifts": "The blank only adds HfO₂ to HfO₂, which should shift nothing, yet its vacuum step lies 0.21 ± 0.05 V from that of the stack with no layer, for an unknown cause. So the zero of these shifts is unsure by about that much, and those from the blank were mostly more negative than the measured ones.", "threshold_shift_of_all_cells_V": {"mean": 0.007, "standard_error": 0.064, "cells": 128, "mean_from_the_stack_with_no_layer": 0.22}, "r2SCAN": {"vacuum_step_hafnia_less_silica_eV": -1.889, "slab_gap_eV": 4.166, "highest_filled_state_shares": {"O": 0.95, "Si": 0.02, "Hf": 0.02, "Be": 0.01}, "lowest_empty_state_shares": {"O": 0.4, "Si": 0.0, "Hf": 0.6, "Be": 0.0}, "threshold_shift_V": 0.318, "largest_force_left_eV_per_angstrom": 0.1, "dopants": {"Be": {"effective_coordination_number": 3.56, "oxygen_bond_angstrom": 1.605, "share_of_its_oxygens_on_Si": 0.58, "share_of_its_oxygens_on_Hf": 0.75}}, "Si_O_Si_bridges": 40, "oxygens_on_one_Si": 16, "O_O_bonds": 0}, "structure_from_the_learned_potentials": {"cell_angstrom": [10.5, 10.5, 27.0], "elements": "O O O O O Si Si O O O O O O O Si O O Si O O O Si Si Si Si O O Si O O O Si O Si O O O O O O O Si O O O Si O Si O O Si Si O O Si O Si O O Si Si O O O Si O Si O O Si O Si Hf Hf Hf Hf Hf O O O O Hf O O Hf O Hf Hf Hf O O O O Hf O Hf O O O O O O O O O O O O O O O Hf Hf O Hf O Hf O O O Hf O Hf O O O O Hf O Hf O Hf Hf Hf O O O O O O O O O Hf O Be Be O Be Be O O", "tags": "11101111001111100001111010001011000001101101100001000001001011000110000121212121212221212211122211122221221121121221221211112211111121221221221111111111", "positions_angstrom": [[5.523, 10.488, 16.806], [3.84, 0.27, 12.397], [2.128, 4.719, 10.05], [6.349, 4.383, 5.775], [6.734, 9.086, 9.114], [8.148, 6.298, 16.618], [1.962, 4.191, 11.546], [4.433, 8.192, 11.808], [3.03, 7.819, 6.127], [0.044, 4.913, 8.506], [10.494, 0.478, 9.788], [7.637, 2.703, 14.524], [7.936, 0.722, 10.1], [8.708, 5.514, 11.036], [3.282, 9.248, 12.059], [4.617, 9.996, 6.296], [5.6, 1.878, 5.781], [1.66, 4.864, 8.562], [2.139, 3.711, 7.53], [6.577, 6.16, 16.872], [8.413, 9.951, 13.799], [6.064, 2.312, 14.292], [2.616, 9.782, 9.12], [7.954, 4.515, 6.039], [7.117, 5.93, 10.961], [3.749, 8.804, 8.476], [10.024, 2.492, 7.461], [2.183, 3.877, 5.909], [3.516, 4.412, 12.046], [4.959, 3.397, 7.855], [2.403, 9.494, 10.694], [9.664, 5.685, 12.378], [3.728, 3.622, 5.479], [8.817, 10.15, 6.175], [9.662, 0.844, 5.444], [1.021, 2.878, 5.313], [1.15, 9.013, 8.474], [5.35, 2.947, 12.98], [6.696, 6.556, 9.518], [2.187, 6.271, 7.967], [9.781, 7.29, 12.686], [4.919, 3.688, 11.585], [5.723, 0.973, 8.254], [9.136, 8.833, 10.014], [3.215, 0.881, 8.876], [6.803, 7.678, 8.326], [1.872, 5.429, 5.5], [10.202, 9.527, 8.958], [5.679, 7.827, 7.157], [6.972, 9.442, 11.748], [5.149, 3.364, 6.227], [10.038, 2.383, 5.833], [9.385, 9.998, 7.677], [8.171, 4.303, 7.655], [5.798, 0.552, 6.672], [4.669, 2.611, 10.354], [9.48, 3.697, 8.403], [8.848, 3.365, 5.293], [3.393, 8.434, 15.855], [4.233, 8.568, 6.962], [7.686, 9.641, 10.284], [6.106, 4.68, 11.173], [7.244, 10.468, 6.292], [8.555, 5.945, 5.523], [9.135, 7.288, 6.242], [9.282, 2.968, 9.821], [4.562, 1.98, 8.842], [8.223, 7.359, 7.601], [0.26, 7.228, 6.42], [1.817, 6.752, 6.455], [8.934, 8.699, 5.441], [9.353, 1.463, 10.437], [1.019, 1.278, 21.271], [5.228, 4.981, 17.611], [3.614, 3.028, 20.186], [2.513, 6.65, 16.492], [8.862, 6.528, 20.162], [2.226, 3.11, 14.225], [2.497, 4.777, 19.89], [8.43, 7.507, 15.586], [7.742, 4.779, 19.878], [9.432, 1.295, 13.954], [4.984, 3.032, 21.659], [7.426, 10.022, 21.696], [6.278, 1.276, 21.282], [1.341, 4.871, 15.789], [3.614, 6.53, 20.183], [0.017, 4.517, 17.487], [8.86, 10.028, 20.162], [2.171, 3.026, 21.707], [0.813, 0.484, 13.497], [3.86, 4.999, 16.06], [8.981, 6.682, 17.982], [6.279, 4.778, 21.279], [10.229, 3.028, 21.638], [1.023, 4.776, 21.273], [1.27, 9.949, 17.496], [6.084, 8.737, 13.926], [1.694, 2.608, 11.587], [5.024, 1.284, 19.7], [5.024, 8.278, 19.699], [7.428, 6.528, 21.694], [2.169, 6.528, 21.699], [3.079, 0.628, 15.122], [7.743, 8.277, 19.875], [10.271, 1.281, 19.681], [0.806, 7.95, 15.796], [3.935, 2.963, 17.963], [10.272, 8.282, 19.683], [5.075, 2.552, 15.621], [1.044, 6.463, 17.843], [6.28, 8.276, 21.278], [10.432, 8.371, 17.6], [7.427, 3.029, 21.696], [1.023, 8.279, 21.27], [3.779, 6.437, 18.074], [3.612, 10.031, 20.182], [4.983, 10.031, 21.654], [9.189, 9.997, 18.045], [2.168, 10.029, 21.703], [2.411, 1.468, 13.021], [10.1, 3.149, 14.585], [5.569, 1.803, 17.661], [10.291, 0.489, 15.688], [10.23, 6.529, 21.637], [4.983, 6.53, 21.659], [9.386, 2.907, 18.035], [4.738, 9.796, 15.174], [9.374, 1.648, 12.038], [1.542, 9.702, 15.096], [6.033, 0.703, 14.059], [2.952, 3.215, 16.069], [8.86, 3.029, 20.163], [10.487, 1.113, 17.574], [2.496, 1.28, 19.888], [10.271, 4.776, 19.685], [6.564, 3.416, 17.764], [2.498, 8.282, 19.889], [5.022, 4.783, 19.7], [1.311, 2.787, 17.234], [10.227, 10.034, 21.636], [7.742, 1.278, 19.884], [2.393, 8.929, 13.399], [8.205, 7.934, 13.668], [6.899, 6.968, 12.234], [0.899, 3.936, 14.546], [8.764, 4.038, 14.691], [8.91, 4.899, 16.196], [5.844, 8.21, 12.305], [6.866, 10.108, 13.279], [8.779, 5.165, 13.619], [0.702, 4.977, 12.314]]}, "structure_after_r2SCAN": {"cell_angstrom": [10.5, 10.5, 27.0], "elements": "O O O O O Si Si O O O O O O O Si O O Si O O O Si Si Si Si O O Si O O O Si O Si O O O O O O O Si O O O Si O Si O O Si Si O O Si O Si O O Si Si O O O Si O Si O O Si O Si Hf Hf Hf Hf Hf O O O O Hf O O Hf O Hf Hf Hf O O O O Hf O Hf O O O O O O O O O O O O O O O Hf Hf O Hf O Hf O O O Hf O Hf O O O O Hf O Hf O Hf Hf Hf O O O O O O O O O Hf O Be Be O Be Be O O", "tags": "11101111001111100001111010001011000001101101100001000001001011000110000121212121212221212211122211122221221121121221221211112211111121221221221111111111", "positions_angstrom": [[5.747, 10.122, 16.556], [4.137, -0.014, 12.394], [2.196, 4.689, 10.026], [6.349, 4.383, 5.775], [6.746, 9.096, 9.071], [8.424, 5.911, 16.433], [2.134, 4.004, 11.464], [4.615, 7.957, 11.584], [3.03, 7.819, 6.127], [0.044, 4.913, 8.506], [10.535, 0.469, 9.748], [7.884, 2.411, 14.396], [7.965, 0.696, 10.09], [8.847, 5.361, 10.899], [3.505, 9.027, 11.924], [4.617, 9.996, 6.296], [5.6, 1.878, 5.781], [1.66, 4.864, 8.562], [2.139, 3.711, 7.53], [6.858, 5.726, 16.642], [8.607, 9.667, 13.651], [6.319, 2.056, 14.119], [2.617, 9.794, 9.084], [7.954, 4.515, 6.039], [7.259, 5.79, 10.847], [3.749, 8.804, 8.476], [10.024, 2.492, 7.461], [2.183, 3.877, 5.909], [3.674, 4.278, 11.991], [4.959, 3.397, 7.855], [2.525, 9.525, 10.688], [9.797, 5.41, 12.267], [3.728, 3.622, 5.479], [8.817, 10.15, 6.175], [9.662, 0.844, 5.444], [1.021, 2.878, 5.313], [1.15, 9.013, 8.474], [5.597, 2.79, 12.868], [6.754, 6.526, 9.49], [2.187, 6.271, 7.967], [9.944, 7.001, 12.616], [5.078, 3.562, 11.527], [5.723, 0.973, 8.254], [9.162, 8.808, 10.001], [3.192, 0.889, 8.809], [6.803, 7.678, 8.326], [1.872, 5.429, 5.5], [10.202, 9.527, 8.958], [5.679, 7.827, 7.157], [7.021, 9.311, 11.658], [5.149, 3.364, 6.227], [10.038, 2.383, 5.833], [9.385, 9.998, 7.677], [8.171, 4.303, 7.655], [5.798, 0.552, 6.672], [4.732, 2.497, 10.328], [9.48, 3.697, 8.403], [8.848, 3.365, 5.293], [3.633, 8.127, 15.662], [4.233, 8.568, 6.962], [7.718, 9.614, 10.234], [6.245, 4.545, 11.049], [7.244, 10.468, 6.292], [8.555, 5.945, 5.523], [9.135, 7.288, 6.242], [9.29, 2.943, 9.81], [4.554, 1.967, 8.802], [8.223, 7.359, 7.601], [0.26, 7.228, 6.42], [1.817, 6.752, 6.455], [8.934, 8.699, 5.441], [9.387, 1.436, 10.392], [1.372, 0.86, 21.035], [5.496, 4.527, 17.349], [3.966, 2.61, 19.95], [2.83, 6.269, 16.256], [9.214, 6.11, 19.926], [2.443, 2.788, 13.964], [2.85, 4.358, 19.654], [8.717, 7.182, 15.475], [8.095, 4.36, 19.642], [9.634, 1.004, 13.834], [5.337, 2.614, 21.423], [7.779, 9.604, 21.46], [6.631, 0.858, 21.046], [1.595, 4.523, 15.564], [3.967, 6.111, 19.947], [0.324, 4.132, 17.239], [9.212, 9.609, 19.926], [2.523, 2.607, 21.471], [0.982, 0.201, 13.302], [4.113, 4.582, 15.816], [9.292, 6.257, 17.778], [6.632, 4.359, 21.043], [10.581, 2.609, 21.402], [1.376, 4.357, 21.036], [1.564, 9.562, 17.233], [6.27, 8.473, 13.8], [1.93, 2.409, 11.37], [5.376, 0.866, 19.464], [5.377, 7.86, 19.463], [7.78, 6.11, 21.457], [2.522, 6.11, 21.463], [3.239, 0.43, 14.989], [8.096, 7.859, 19.639], [10.623, 0.863, 19.445], [1.061, 7.594, 15.546], [4.235, 2.564, 17.742], [10.624, 7.864, 19.447], [5.347, 2.243, 15.452], [1.364, 6.093, 17.605], [6.633, 7.857, 21.041], [10.706, 7.96, 17.35], [7.78, 2.611, 21.459], [1.375, 7.861, 21.034], [4.108, 6.025, 17.828], [3.965, 9.613, 19.946], [5.336, 9.613, 21.418], [9.506, 9.592, 17.829], [2.521, 9.61, 21.467], [2.563, 1.161, 12.756], [10.355, 2.824, 14.464], [5.871, 1.4, 17.451], [10.505, 0.108, 15.504], [10.582, 6.111, 21.401], [5.336, 6.111, 21.423], [9.703, 2.51, 17.803], [4.888, 9.542, 14.93], [9.5, 1.55, 11.981], [1.748, 9.394, 14.941], [6.27, 0.464, 13.883], [3.231, 2.748, 15.798], [9.213, 2.61, 19.927], [10.799, 0.735, 17.366], [2.848, 0.862, 19.652], [10.624, 4.358, 19.449], [6.881, 2.996, 17.554], [2.851, 7.863, 19.653], [5.374, 4.364, 19.464], [1.615, 2.39, 17.001], [10.58, 9.615, 21.4], [8.095, 0.859, 19.648], [2.642, 8.672, 13.261], [8.378, 7.674, 13.585], [7.078, 6.795, 12.136], [1.14, 3.634, 14.321], [8.999, 3.696, 14.524], [9.194, 4.535, 15.99], [6.014, 8.023, 12.164], [7.062, 9.849, 13.17], [8.898, 4.814, 13.448], [0.836, 4.673, 12.288]]}, "run_times": ["melt and quench of 2 cells with the learned potential PET-MAD, 64 runs (152 atoms): 2,042 to 4,110 s each on 4 vCPUs (AMD EPYC, Intel Xeon).", "r²SCAN relaxation, 128 runs (152 atoms): 95 to 919 s each on 16 vCPUs (AMD EPYC, Intel Xeon).", "HSE06 single point, 4 runs (152 atoms): 384 to 696 s each on 16 vCPUs (AMD EPYC, Intel Xeon)."]}